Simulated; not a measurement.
{"formula": "Ni2Ru4Pt3", "space_group": "C2/m", "property": "relaxed structure and formation energy", "method": {"name": "r²SCAN", "program": "dft", "known_error": "On alloys and other crystals with few anions or none in our tests, it missed measured formation enthalpies by 0.05 eV per atom and volumes by 1.5% on average. Its competing phases and elements may have used any of our builds. Put on one zero, their energies agreed within 0.13 meV per atom in nine of ten, but about one magnetic run in fifty ended in another state."}, "notes": ["A learned potential took the relaxation's first steps, and DFT finished it. No distortion of lower symmetry was looked for, except any that an order of spins or orbitals brings, so the crystal may be unstable against one.", "The values with spin–orbit coupling rest on a further run, with no atom moved. All the others leave it out.", "The hull is built from a list of measured and predicted phases of these elements, in the same method. Most of those were relaxed by a learned potential and then loosely by DFT, which in a few left the potential's cell as it was.", "In our tests the cohesive energies of 22 transition metals missed by 0.4 eV per atom on average, and a compound carries its elements' errors in proportion.", "The states at the Fermi level are averaged over about 0.1 eV.", "A label such as Ru1 counts that element's sites, in the structure's order.", "The formation energy is relative to ferromagnetic fcc Ni, hcp Ru and fcc Pt.", "Our list of phases has no other structure of this formula, so none was compared."], "values": {"formation_energy_eV_per_atom": 0.026, "energy_above_hull_meV_per_atom": 97, "cohesive_energy_eV_per_atom": 5.7, "band_gap_eV": 0.0, "states_at_fermi_level_per_eV_per_atom": 0.86, "unenhanced_sommerfeld_coefficient_mJ_per_K2_per_mol_of_atoms": 2.02, "density_g_per_cm3": 15.14, "volume_Å3_per_atom": 13.49, "magnetic_order": "none", "formation_energy_with_spin_orbit_eV_per_atom": 0.027, "band_gap_with_spin_orbit_eV": 0.0, "states_at_fermi_level_with_spin_orbit_per_eV_per_atom": 0.88, "dimensions_of_bonding": 3, "is_polar": false, "nearest_neighbours_Å": {"Ru–Ru": 2.53, "Ni–Ru": 2.56, "Ni–Pt": 2.62, "Ru–Pt": 2.69}, "neighbours": {"Ni": "6 Ru at 2.56 to 2.73 Å, 4 Pt (1 at 2.62, 2 at 2.63 and 1 at 2.72 Å) and 2 Ni at 2.66 Å [cuboctahedron]", "Ru1": "4 Ru (1 at 2.56, 2 at 2.61 and 1 at 2.92 Å), 3 Ni (2 at 2.57 and 1 at 2.64 Å) and 5 Pt (1 at 2.69, 2 at 2.71 and 2 at 2.76 Å) [cuboctahedron]", "Ru2": "5 Ru (2 at 2.53, 1 at 2.56 and 2 at 2.61 Å), 3 Ni (1 at 2.56 and 2 at 2.73 Å) and 4 Pt (2 at 2.72, 1 at 2.74 and 1 at 2.78 Å) [cuboctahedron]", "Pt1": "6 Ru (2 at 2.69 and 4 at 2.72 Å), 4 Pt at 2.70 Å and 2 Ni at 2.72 Å [cuboctahedron]", "Pt2": "3 Ni (1 at 2.62 and 2 at 2.63 Å), 3 Pt at 2.70 Å and 6 Ru at 2.71 to 2.78 Å [cuboctahedron]"}, "lowest_mixture_of_other_formulas": [{"formula": "Ru", "share_of_atoms": 0.444}, {"formula": "NiPt2", "space_group": "I4/mmm", "share_of_atoms": 0.333, "formation_energy_eV_per_atom": -0.125, "structure_is_from": "Alexandria"}, {"formula": "NiPt", "space_group": "P4/mmm", "share_of_atoms": 0.222, "formation_energy_eV_per_atom": -0.132, "structure_is_from": "the Materials Project"}], "energy_above_that_mixture_meV_per_atom": 97}, "structure": {"cell": {"a": 11.223, "b": 3.761, "c": 6.027, "beta": 107.33}, "sites": [["Ni", "4i", 0.2242, 0, 0.336], ["Ru", "4i", 0.1216, 0, 0.6772], ["Ru", "4i", 0.3269, 0, 0.0087], ["Pt", "2a", 0, 0, 0], ["Pt", "4i", 0.4392, 0, 0.6625]], "relaxed_in": "r²SCAN", "before_relaxation": {"source": "a calculated one from the Alexandria database", "space_group": "C2/m", "cell": {"a": 11.354, "b": 3.804, "c": 6.082, "beta": 107.46}, "sites": [["Ni", "4i", 0.2239, 0, 0.3352], ["Ru", "4i", 0.1203, 0, 0.6764], ["Ru", "4i", 0.3271, 0, 0.0077], ["Pt", "2a", 0, 0, 0], ["Pt", "4i", 0.4397, 0, 0.6627]]}}, "notes_on_the_results": {"notes": ["No lower state came from starting with parallel or opposed spins."]}, "run_times": {"relaxation_and_ground_state": ["The learned potential PET-OMat, first guess at the structure, which DFT may not use (9 atoms): 12 s on 4 vCPUs (AMD EPYC).", "r²SCAN single point, 4 runs (9 atoms): from 19 s (392 k-points, light settings) to 24 s (432 k-points, light settings) on 4 vCPUs (Intel Xeon), summing to 89 s.", "r²SCAN single point, 18 runs: from 7 s (9 atoms, 392 k-points, spin-polarised, light settings) to 1.8 min (18 atoms, 216 k-points, spin-polarised, light settings) on 16 vCPUs, summing to 8.5 min.", "r²SCAN relaxation (9 atoms, 360 k-points, 5 steps): 8 s on 16 vCPUs (AMD EPYC).", "r²SCAN single point with band energies (9 atoms, 392 k-points, bands at 488 k-points): 33 s on 16 vCPUs (Intel Xeon).", "r²SCAN single point with density of states (9 atoms, 240 k-points, 1,920-point k-mesh for the density of states): 7 s on 16 vCPUs (AMD EPYC).", "r²SCAN+SOC single point with density of states (9 atoms, 240 k-points, 1,920-point k-mesh for the density of states): 62 s on 16 vCPUs (AMD EPYC).", "Together these used 2.9 vCPU-hours."]}}